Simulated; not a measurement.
{"formula": "Tl2Cd2(SO4)3", "space_group": "P2_13", "property": "the elastic constants, and the bulk, shear and Young's moduli", "method": {"name": "small strains, starting from the crystal as relaxed in vdW-DF2", "program": "VASP 6.6.1", "run_in": "vdW-DF2", "as_run": ["VASP strained the relaxed crystal, in vdW-DF2."], "in_general": "The cell is strained slightly along each independent direction, its atoms are relaxed, and the elastic constants are read from the stresses, in the ground state's own method and magnetic order. The moduli are Hill's means for a dense polycrystal at 0 K. They say how a perfect crystal gives at first, and nothing of when it yields or breaks. Our DFT code, VASP or ABINIT gives the forces and stresses, and our own scripts fit the constants to them. Outside our DFT code they also relax the atoms, and they correct VASP's stress for its cutoff."}, "notes": ["VASP strained the relaxed crystal, in vdW-DF2."], "caution": "Some of these results are doubtful; see the notes after them.", "values": {"bulk_modulus_in_GPa": null, "shear_modulus_in_GPa": null, "Young's_modulus_in_GPa": null}, "structure": {"cell": {"a": 10.657}, "sites": [["Tl", "4a", 0.0539, 0.0539, 0.0539], ["Tl", "4a", 0.8152, 0.8152, 0.8152], ["Cd", "4a", 0.3305, 0.3305, 0.3305], ["Cd", "4a", 0.5853, 0.5853, 0.5853], ["S", "12b", 0.0144, 0.2267, 0.3758], ["O", "12b", 0.0008, 0.5944, 0.175], ["O", "12b", 0.0126, 0.0703, 0.7462], ["O", "12b", 0.0233, 0.8186, 0.2238], ["O", "12b", 0.0833, 0.8518, 0.748]], "relaxed_in": "vdW-DF2", "starting_structure": "a measured one from the Crystallography Open Database"}, "notes_on_the_results": {"notes": ["Stiffness: a strain of about 1% moves atoms by up to 0.47 Å, too far for the stresses to be taken as linear in it, so there are no reliable elastic constants. The crystal is very soft along that motion, or unstable. Atoms of the site O2 move furthest, one of them roughly along [1−20], under the strain ε₂ = +1%, ε₅ = −1.5%.", "A linear fit to the stresses all the same gives, in GPa, C₁₁ = 79.9, C₁₂ = 41.5, C₄₄ = 17.6 (atoms relaxed under strains of about 1%). Hill's mean of those gives a bulk modulus of 54.3 GPa and a shear modulus of 18.2 GPa. These numbers may be far off, and don't count as results."]}, "run_times": {"this_calculation": ["The learned potential PET-OMat, finite-difference Hessian to precondition DFT's relaxation, 2 runs (76 atoms): 72 s each on 4 vCPUs (AMD EPYC).", "VASP, vdW-DF2 relaxation in a fixed cell for the elastic constants, unconverged, 2 runs (76 atoms, 3×3×3 k-mesh, 26 steps): 7.9 to 9.5 h each on 32 vCPUs (AMD EPYC).", "VASP, vdW-DF2 single point for the elastic constants, 2 runs (76 atoms, 3×3×3 k-mesh): 30 to 31 min each on 32 vCPUs (AMD EPYC).", "Together these used 589 vCPU-hours."]}}